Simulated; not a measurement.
{"formula": "CaMg2", "space_group": "Fd-3m", "property": "relaxed structure and formation energy", "method": {"name": "r²SCAN", "program": "dft", "known_error": "On alloys and other crystals with few anions or none in our tests, it missed measured formation enthalpies by 0.05 eV per atom and volumes by 1.5% on average. Its competing phases and elements may have used any of our builds. Put on one zero, their energies agreed within 0.13 meV per atom in nine of ten, but about one magnetic run in fifty ended in another state."}, "notes": ["A learned potential took the relaxation's first steps, and DFT finished it. No distortion of lower symmetry was looked for, except any that an order of spins or orbitals brings, so the crystal may be unstable against one.", "The hull is built from a list of measured and predicted phases of these elements, in the same method. Most of those were relaxed by a learned potential and then loosely by DFT, which in a few left the potential's cell as it was.", "The states at the Fermi level are averaged over about 0.1 eV.", "The formation energy is relative to fcc Ca and hcp Mg.", "The relaxed crystal is itself among the listed phases, one from the Materials Project."], "values": {"formation_energy_eV_per_atom": -0.127, "energy_above_hull_meV_per_atom": 0, "cohesive_energy_eV_per_atom": 1.96, "band_gap_eV": 0.0, "states_at_fermi_level_per_eV_per_atom": 0.6, "unenhanced_sommerfeld_coefficient_mJ_per_K2_per_mol_of_atoms": 1.41, "density_g_per_cm3": 1.73, "volume_Å3_per_atom": 28.31, "magnetic_order": "none", "dimensions_of_bonding": 3, "is_polar": false, "nearest_neighbours_Å": {"Mg–Mg": 3.11, "Ca–Mg": 3.64}, "neighbours": {"Ca": "12 Mg at 3.64 Å and 4 Ca at 3.81 Å", "Mg": "6 Mg at 3.11 Å and 6 Ca at 3.64 Å [icosahedron]"}, "lowest_mixture_of_other_formulas": [{"formula": "Ca6Mg23", "space_group": "Fm-3m", "share_of_atoms": 0.569, "formation_energy_eV_per_atom": -0.075, "structure_is_by_analogy": true}, {"formula": "CaMg", "space_group": "Pm-3m", "share_of_atoms": 0.431, "formation_energy_eV_per_atom": -0.081, "structure_is_from": "the Materials Project"}], "energy_above_that_mixture_meV_per_atom": -50}, "measured": ["Measured on CaMg2 (P63/mmc): formation enthalpy -39.4 kJ/mol (by acid solution calorimetry).", "Measured on Mg2Ca (C14 Laves, P63/mmc): formation enthalpy -42 kJ/mol.", "Measured on CaMg2 (P63/mmc): formation enthalpy -39.3 kJ/mol.", "Measured on CaMg2 (P63/mmc): volume 28.62 Å³/atom (diffraction).", "Measured on CaMg2 (P63/mmc): volume 28.74 Å³/atom (293 K, diffraction)."], "structure": {"origin_choice": 2, "cell": {"a": 8.791}, "sites": [["Ca", "8a", 0.125, 0.125, 0.125], ["Mg", "16d", 0.5, 0.5, 0.5]], "relaxed_in": "r²SCAN", "before_relaxation": {"source": "a calculated one from the Materials Project", "space_group": "Fd-3m", "origin_choice": 2, "cell": {"a": 8.782}, "sites": [["Ca", "8a", 0.125, 0.125, 0.125], ["Mg", "16d", 0.5, 0.5, 0.5]]}}, "notes_on_the_results": {"notes": ["Another structure of this formula, a measured one (COD 4313238) in space group P6_3/mmc, lies 4 meV per atom below the crystal, which counts as a tie, and has nearly the same volume.", "No lower state came from starting with parallel or opposed spins."]}, "run_times": {"relaxation_and_ground_state": ["The learned potential PET-MAD, first guess at the structure, which DFT may not use (6 atoms): 9 s on 4 vCPUs (AMD EPYC).", "r²SCAN single point, 9 runs: from 3 s (6 atoms, 6×6×6 k-mesh, light settings) to 12 s (12 atoms, 108 k-points, spin-polarised, light settings) on 4 vCPUs, summing to 62 s.", "r²SCAN relaxation (6 atoms, 6×6×6 k-mesh, 4 steps): 8 s on 4 vCPUs (AMD EPYC).", "r²SCAN single point with band energies (6 atoms, 7×7×7 k-mesh, bands at 68 k-points): 8 s on 4 vCPUs (AMD EPYC).", "Together these used 5.8 vCPU-minutes."]}}